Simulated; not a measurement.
{"formula": "Rb2VSe3", "space_group": "C2/m", "property": "magnetic ordering temperature, exchange couplings and magnons", "method": {"name": "r²SCAN linear response, with a classical Monte Carlo", "program": "The DFT code and UppASD 6.0.2", "known_error": "On insulators it came within a fifth of the measured ordering temperature for 10 of 16 in our first test, but within a quarter for only 3 of 11 in a second, where it gave 0.5 to 5 times the measured one."}, "notes": ["The spins are turned slightly, with all the electrons free to relax, and the energy is mapped on E = −Σ J e·e over pairs of unit vectors, so a positive J favours parallel spins.", "The response is on a k-mesh of 48 points, with 252 empty bands and a smearing of 0.05 eV.", "The Curie–Weiss temperature is much rougher than an ordering temperature, and can have the wrong sign where couplings compete.", "A coupling's neighbours are the number of such pairs that an atom of its first site has, on average.", "With the same couplings, quantum spins S would have mean-field and Curie–Weiss temperatures (S + 1)/S times as large as these classical ones.", "The remaining notes are on the crystal's structure and ground state.", "Without a U, the gap in r²SCAN+rVV10 of a compound with moments on an open d shell can be several times too narrow.", "r²SCAN+rVV10 can choose the wrong magnetic order, or give one to a crystal that really has none."], "values": {"neel_temperature_K": null, "mean_field_temperature_K": null, "curie_weiss_temperature_K": -308, "model_keeps_the_order": true, "magnon_bandwidth_meV": null, "mean_spins_within_spheres_μB": {"V": 0.49}, "chief_couplings": [{"pair": "V–V", "distance_Å": 2.92, "neighbours": 1, "spins": "opposed", "J_meV": -77.1}, {"pair": "V–V", "distance_Å": 7.18, "neighbours": 2, "spins": "opposed", "J_meV": -0.6}, {"pair": "V–V", "distance_Å": 7.68, "neighbours": 4, "spins": "half opposed", "J_meV": -0.06}, {"pair": "V–V", "distance_Å": 7.75, "neighbours": 2, "spins": "parallel", "J_meV": -0.29}, {"pair": "V–V", "distance_Å": 8.96, "neighbours": 4, "spins": "half opposed", "J_meV": -0.07}]}, "structure": {"cell": {"a": 13.583, "b": 7.178, "c": 9.855, "beta": 124.56}, "sites": [["Rb", "4i", 0.0867, 0, 0.362], ["Rb", "4i", 0.2961, 0, 0.1809], ["V", "4i", 0.392, 0, 0.8319], ["Se", "4g", 0, 0.2411, 0], ["Se", "4i", 0.204, 0, 0.774], ["Se", "4i", 0.3943, 0, 0.6031]], "relaxed_in": "r²SCAN+rVV10", "starting_structure": "a calculated one from the Open Quantum Materials Database"}, "ground_state": {"method": "r²SCAN+rVV10", "program": "dft", "energy_above_hull_meV_per_atom": 12, "magnetic_order": "antiferromagnetic"}, "notes_on_the_results": {"notes": ["In this calculation it is an insulator.", "All of one atom's couplings add up to: V +77.8 meV. In such a sum each counts as positive where it favours this order. The model fades them out between 7 and 14 Å, and each sum is of the faded ones, though the chief couplings are given whole. In the model, parallel spins lie 79 meV per spin above this order, with the structure held.", "In the model this order is stable against every small turn, so no spiral, canting or other order lies lower.", "In a classical Monte Carlo (UppASD) it is disordered even at a twenty-fifth of the 301 K of mean field, so no ordering temperature or magnons are given. Its couplings of over a twentieth of the strongest join the spins only into small groups.", "The remaining notes are on the crystal's structure and ground state.", "The crystal's relaxation began in space group P-1 with 12 atoms in the primitive cell, and ended within 0.03 Å of the higher symmetry of space group C2/m."]}, "run_times": {"this_property": ["r²SCAN single point (24 atoms, 24 k-points, spin-polarised, light settings): 19 s on 16 vCPUs (Intel Xeon).", "r²SCAN single point with exchange couplings (24 atoms, 48 k-points, spin-polarised): 13 min on 32 vCPUs (Intel Xeon).", "UppASD, classical Heisenberg Monte Carlo temperature scan with the model's ground state and spin waves (4 spins and 120 couplings per cell, supercells of some thousands of spins): 5 s on 16 vCPUs (Intel Xeon).", "Together these used 6.8 vCPU-hours."]}}